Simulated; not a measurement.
{"formula": "BaSrMgWO6", "space_group": "F-43m", "property": "phonon spectrum", "method": {"name": "harmonic phonons by finite displacements in r²SCAN", "program": "The DFT code for the forces and phonopy 4.13 for the interpolation, with our own scripts for the force constants and sums", "known_error": "In our tests of r²SCAN on insulators without moments, the highest optical frequency at Γ, without any longitudinal shift, was typically 1.3% from the measured one (91 crystals) and the entropy at 298 K 1.2% (62), with nine in ten within about 6 and 4%, but one soft polar mode was 30% too low."}, "notes": ["The force constants are from frozen waves at 6 distinct wavevectors, on a superlattice that is at least 16 Å across.", "The LO–TO splitting is from Born charges and ε∞ found by perturbation theory with r²SCAN.", "The sums over the modes are given whether or not the crystal survives to each temperature, and leave out anharmonicity and thermal expansion.", "An instability between the calculated wavevectors could be missed, as could a weak one to a uniform strain.", "The Debye temperature is that of a Debye spectrum with the same mean frequency, and can lie far from the usual one, which rests on the sound waves.", "The dispersion's lines are in the reciprocal axes of the conventional cell, and run from Γ up to the wave that doubles the primitive cell. A point with * is interpolated, which is least sure for the lowest branches, and can make a real mode imaginary. At ζ = 0 the longitudinal modes have their shift for that direction.", "The values leave out spin–orbit coupling.", "The remaining notes are on the crystal's structure and ground state.", "In a wide-gap oxide of Ti, V, Nb, Ta, Mo or W, the gap in r²SCAN is typically 0 to 15% below the measured edge of absorption, by our tests."], "caution": "Some of these results are doubtful; see the notes after them.", "structure": {"cell": {"a": 8.017}, "sites": [["Ba", "4a", 0, 0, 0], ["Sr", "4b", 0.5, 0.5, 0.5], ["Mg", "4c", 0.25, 0.25, 0.25], ["W", "4d", 0.75, 0.75, 0.75], ["O", "24g", 0.5101, 0.25, 0.25]], "relaxed_in": "r²SCAN", "starting_structure": "a calculated one from the Materials Project"}, "values": {"has_imaginary_modes": null, "highest_frequency_cm-1": 839, "optical_frequencies_at_gamma_cm-1": [14, 14, 14, 101, 101, 101, 141, 141, 141, 263, 263, 263, 294, 294, 294, 345, 345, 345, 445, 445, 445, 588, 588, 622, 622, 622, 839], "frequencies_at_zone_boundary_cm-1": {"L": [75, 75, 90, 94, 94, 127, 128, 141, 141, 163, 163, 169, 240, 288, 288, 332, 335, 335, 352, 352, 422, 422, 438, 493, 554, 554, 643, 643, 759, 830], "X": [78, 78, 80, 94, 96, 96, 135, 135, 146, 160, 218, 218, 283, 283, 290, 300, 300, 300, 392, 392, 406, 406, 455, 483, 596, 612, 612, 633, 735, 820]}, "dispersion_cm-1": {"(ζ, 0, 0)": {"ζ = 0": [0, 0, 0, 14, 14, 14, 101, 101, 118, 141, 141, 157, 263, 263, 263, 294, 294, 344, 345, 345, 438, 445, 445, 475, 588, 588, 622, 622, 740, 839], "ζ = 1/2": [58, 63, 63, 96, 96, 107, 108, 136, 136, 145, 145, 171, 278, 278, 283, 304, 304, 308, 359, 359, 432, 432, 448, 475, 592, 609, 618, 618, 740, 832], "ζ = 1": [78, 78, 80, 94, 96, 96, 135, 135, 146, 160, 218, 218, 283, 283, 290, 300, 300, 300, 392, 392, 406, 406, 455, 483, 596, 612, 612, 633, 735, 820]}, "(ζ, ζ, 0)": {"ζ = 0": [0, 0, 0, 14, 14, 14, 101, 101, 118, 141, 141, 157, 263, 263, 263, 294, 294, 344, 345, 345, 438, 445, 445, 475, 588, 588, 622, 622, 740, 839], "ζ = 1/2": [73, 76, 95, 95, 98, 121, 125, 140, 140, 165, 168, 168, 254, 291, 292, 311, 314, 347, 355, 365, 409, 425, 453, 481, 553, 604, 619, 643, 750, 828], "ζ = 1": [78, 78, 80, 94, 96, 96, 135, 135, 146, 160, 218, 218, 283, 283, 290, 300, 300, 300, 392, 392, 406, 406, 455, 483, 596, 612, 612, 633, 735, 820]}, "(ζ, ζ, ζ)": {"ζ = 0": [0, 0, 0, 14, 14, 14, 101, 101, 118, 141, 141, 157, 263, 263, 263, 294, 294, 344, 345, 345, 438, 445, 445, 475, 588, 588, 622, 622, 740, 839], "ζ = 1/4*": [52, 52, 86, 98, 98, 100, 104, 113, 113, 144, 144, 154, 254, 281, 281, 316, 316, 340, 340, 340, 436, 436, 437, 484, 577, 577, 629, 629, 748, 835], "ζ = 1/2": [75, 75, 90, 94, 94, 127, 128, 141, 141, 163, 163, 169, 240, 288, 288, 332, 335, 335, 352, 352, 422, 422, 438, 493, 554, 554, 643, 643, 759, 830]}}, "density_of_states": {"bin_width_cm-1": 50, "percent_of_modes": [1, 16, 14, 8, 2, 10, 10, 6, 8, 6, 0, 5, 8, 0, 2, 1, 3]}, "mean_frequency_cm-1": 325, "mean_frequency_by_element_cm-1": {"Ba": 121, "Sr": 101, "Mg": 328, "W": 197, "O": 416}, "debye_temperature_of_the_mean_frequency_K": 623, "widest_gap_cm-1": 91, "branch_groups": [{"branches": 12, "range_cm-1": [0, 220], "kinetic_energy_percent": {"O": 31, "Ba": 25, "Sr": 24, "W": 19}}, {"branches": 8, "range_cm-1": [240, 392], "kinetic_energy_percent": {"O": 61, "Mg": 31}}, {"branches": 3, "range_cm-1": [398, 455], "kinetic_energy_percent": {"O": 91}}, {"branches": 1, "range_cm-1": [474, 493], "kinetic_energy_percent": {"O": 89}}, {"branches": 4, "range_cm-1": [552, 644], "kinetic_energy_percent": {"O": 97}}, {"branches": 1, "range_cm-1": [735, 759], "kinetic_energy_percent": {"O": 95}}, {"branches": 1, "range_cm-1": [820, 839], "kinetic_energy_percent": {"O": 99}}], "zero_point_energy_meV_per_atom": 60.4, "vibrational_free_energy_meV_per_atom": {"50 K": 60, "100 K": 58, "200 K": 46, "298 K": 26, "600 K": -71, "1000 K": -257}, "vibrational_entropy_J_per_K_mol_atoms": {"50 K": 2.0, "100 K": 6.8, "200 K": 15.7, "298 K": 22.9, "600 K": 38.1, "1000 K": 50.3}, "isochoric_heat_capacity_J_per_K_mol_atoms": {"50 K": 4.4, "100 K": 9.6, "200 K": 16.3, "298 K": 19.7, "600 K": 23.3, "1000 K": 24.3}, "isochoric_specific_heat_at_298_K_J_per_g_K": 0.373, "mean_on_site_force_constant_N_per_m": {"Ba": 138, "Sr": 69, "Mg": 163, "W": 643, "O": 204}, "rms_displacement_along_one_axis_at_298_K_Å": null, "rms_displacement_along_one_axis_at_0_K_Å": null}, "ground_state": {"method": "r²SCAN", "program": "dft", "energy_above_hull_meV_per_atom": 11, "magnetic_order": "none"}, "notes_on_the_results": {"notes": ["The mode of 14 cm⁻¹ at Γ is within the calculation's noise of zero, and so might be imaginary.", "The optical frequencies at Γ are without the shift of the longitudinal modes, which takes none above the highest.", "The zone's boundary is listed only where a wave doubles the cell. The softest mode there has 39% of its kinetic energy on Sr, 27% on W, 24% on Ba and 11% on O, and moves the atoms mostly across the wavevector. Sr moves furthest.", "A mode at Γ or on the zone's boundary is too soft, beside the calculation's noise, to be sure of its frequency or that it's real, so the displacements are unsettled and may be far off, and the sums at 50 to 200 K are less sure than the rest."]}, "run_times": {"this_property": ["r²SCAN single point, 7 runs (10 atoms, 128 k-points): 7 to 16 s each on 4 vCPUs (AMD EPYC), summing to 1.7 min.", "r²SCAN single point, 31 runs: from 9 s (20 atoms, 64 k-points) to 25 s (40 atoms, 32 k-points) on 16 vCPUs (AMD EPYC), summing to 8.9 min.", "r²SCAN DFPT permittivity and Born charges with their ground state (10 atoms, 4×4×4 k-mesh, further k-points of its own for the field's response): 12 s on 4 vCPUs (AMD EPYC).", "phonopy, phonon spectrum and thermal properties from given force constants (10 atoms): 3 s on 4 vCPUs (AMD EPYC).", "phonopy, phonon density of states from given force constants (10 atoms): 2 s on 4 vCPUs (AMD EPYC).", "phonopy, phonon dispersion from given force constants (10 atoms): 2 s on 4 vCPUs (AMD EPYC).", "Together these used 2.5 vCPU-hours."]}}